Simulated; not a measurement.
{"formula": "MgTi4S8", "space_group": "R-3m", "property": "magnetic ground state among collinear orders", "method": {"name": "r²SCAN", "program": "dft", "known_error": "On metals with no moment on V to Ni or in an f shell in our tests, it told rightly whether a magnet has a net moment or is an antiferromagnet in 4 of 7, gave moments to 7 of 18 that have no magnetic order, and made weak magnets' moments several times too large. Its competing phases and elements may have used any of our builds. Put on one zero, their energies agreed within 0.13 meV per atom in nine of ten, but about one magnetic run in fifty ended in another state."}, "notes": ["The moments are spins alone, and a site's is that within a sphere whose radius is about 0.4 of its atom's shortest bond.", "A label such as Ti1 counts that element's sites, in the structure's order.", "The polarisation is averaged over about 0.1 eV.", "Without a U, r²SCAN can turn an insulating sulfide or selenide with moments into a metal, as r²SCAN did GaV₄S₈ in our tests, though most such metals had no gap in HSE06 either.", "r²SCAN can give a metal moments that are too large, or that the real one lacks, and can choose the wrong order."], "caution": "Some of these results are doubtful; see the notes after them.", "values": {"magnetic_order": "ferromagnetic", "kind_of_order_is_decided_in_this_method": true, "net_moment_μB_per_formula_unit": 0.9, "magnetisation_T": 0.042, "site_moments_μB": {"Ti1": 0.38, "Ti2": 0.1}, "spin_polarisation_at_fermi_level_percent": 5, "list_of_orders": [{"order": "spins opposed in none of the Ti1–Ti2 pairs at 5.93 Å, all at 6.47 Å and all of the Ti1–Ti1 pairs at 7.32 Å", "energy_meV_per_magnetic_atom": -12.1}, {"order": "parallel spins", "energy_meV_per_magnetic_atom": 0}, {"order": "spins opposed in all of the Ti1–Ti2 pairs at 5.93 Å, none at 6.47 Å and 1/3 of the Ti1–Ti1 pairs at 7.32 Å (0.2 μB on only 1/4 of the Ti)", "energy_meV_per_magnetic_atom": 16.9}]}, "structure": {"cell": {"a": 6.849, "c": 18.491}, "sites": [["Mg", "3a", 0, 0, 0], ["Ti", "3b", 0, 0, 0.5], ["Ti", "9d", 0.5, 0, 0.5], ["S", "6c", 0, 0, 0.2425], ["S", "18h", 0.1664, 0.8336, 0.5782]], "relaxed_in": "r²SCAN", "starting_structure": "a calculated one from the Materials Project"}, "ground_state": {"method": "r²SCAN", "program": "dft", "energy_above_hull_meV_per_atom": 12}, "notes_on_the_results": {"notes": ["By their coarse meshes of k-points, the list's energies can be several meV off.", "Another structure of this formula, one from Alexandria in space group C2/m, lies 10 meV per atom below the crystal.", "This is the lowest state found from seven collinear starts. The list's distances and energies, per magnetic atom, are from rougher runs with fewer k-points, on the structure relaxed from parallel spins. With the full k-points, and relaxed only where that promised a gain, the best other state (spins opposed in all of the Ti1–Ti1 pairs at 7.32 Å) lies 5.9 meV per magnetic atom higher. The list leaves out the state without moments, which lies at +22. The atoms that count as magnetic here are 1/4 of the Ti."]}}